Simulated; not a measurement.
{"film": "amorphous In–Ga–Mg oxide (In:Ga:Mg = 1:1:1)", "defect": "one added H", "series": "Added H atoms in amorphous In–Ga–Mg oxide (In:Ga:Mg = 1:1:1), from site to site", "method": "Plane-wave PAW DFT in our DFT code, at the one k-point (¼, ¼, ¼) and at the film's own fixed lattice. r²SCAN found the structures, with the middle of a smooth cutoff at 330 eV in the searches and then at 540 eV. HSE06, DD-PBE0 and HISS are single points at those structures, at 510 eV. DD-PBE0 has 1/ε∞ = 0.3 of exact exchange, by the film's calculated ε∞, and HISS is a double range-separated hybrid. An even number of electrons was relaxed without spin, and then tested for a lower magnetic state in r²SCAN, but in the hybrids only at saddles with a narrow gap. \"HSE06, relaxed\" is no single point, but has each structure converged again in HSE06. At each charge DFT relaxed starting structures about the site, and for a full shell that stayed there a learned potential proposed more. The lowest form at the site was taken, which needn't be the lowest in the cell. Where hops were searched, it then settled, step by step, into any lower minimum that it reaches with its electrons kept, either over less than 0.2 eV or, if that minimum is no hop away, by a way no higher than its lowest hop. Values are for the settled form unless they say otherwise. H was searched throughout one sphere, of radius 3.5 Å about an O, so its forms lie at different places. At +1 it's a hydroxyl. At −1 it was searched as H⁻ on metal, and separately as a hydroxyl beside two electrons that metals trap within 4.2 Å of the H, and a level takes the lower of those in each method unless it says otherwise. That second search mostly began by drawing two metals together as the O between them made way, or by making room for a lone pair on any Sn, Sb or Ge. It had no learned potential, hops or settling, so how fast its form arises is unknown, and charge 0 wasn't started from it. A hop moves an O or H by over 1.5 Å to another site, or changes what an H is bonded to. It keeps any trapped electrons at every minimum and saddle on its way, and in r²SCAN has a barrier back of at least 0.15 eV. Its barrier is r²SCAN's highest saddle over the start, with no zero-point energy or correction for images. Where it has several, those within 0.1 eV of that one were tested too, and some lower ones, as where its prefactor is large. Its rate adds the waiting time over any of them that lengthens the wait by a quarter or more in some method. An untested one may still be the slowest. A rate is along that one way, and counts no time in any minimum but the start. A hop's end may fall further. A single hop may be undone, so these aren't the activation energies of diffusion. Climbing-image nudged elastic bands (NEBs) ran towards the likeliest neighbouring minima. A saddle was sought at each hump, and any that converged was relaxed down both sides, until saddles, or NEBs with no hump, joined the two ends, or a few rounds had run. The lowest hops found are given, with each sort of end in turn. Rates are from harmonic transition-state theory with quantum modes and no thermal expansion, times Skodje and Truhlar's tunnelling factor for a parabolic barrier. A prefactor is one saddle's rate divided by exp(−barrier/kT), so it includes the zero-point energy, which the barrier leaves out. Every method's rate has r²SCAN's prefactor, in which any other mode within 15 cm⁻¹ of zero counts as 15. The modes are the whole cell's, at the lower cutoff. Structures and charges are r²SCAN's. A metal counts as bonded to O and to H within 2.65 and 2.45 Å for In, 2.35 and 2.2 Å for Ga and 2.65 and 2.45 Å for Mg. A bond to O is broken or made if it passes that by 0.15 Å on both sides. Coordinates are in Å from the O, the vacant site, the H or the middle of two H.", "film's_making": "The film is modelled by 6 cubic and periodic cells of 154 atoms, with no surface and no hydrogen of their own. They're fully oxidised (In at +3, Ga at +3, Mg at +2), so no cation dopes them, and they have no carriers. A learned potential cooled each from a melt, at 30 K/ps from 1,900 to 700 K, at no pressure. Its cations began mixed at random, and cells so small can't show whether they would separate. r²SCAN relaxed the cells to zero pressure, though a cube keeps a shear stress, mostly of 1 to 2 GPa, and aged them: it put a vacancy (neutral, and +2) or a proton at each O, or a hydride beside each metal atom, relaxed, undid that and relaxed again, and kept forms that were over 0.04 eV lower with no O–O or metal–metal bond. A wider search can still find lower ones. A sputtered or ALD film isn't made so, and its structure may differ.", "known_errors": "A random sample of defects was repeated, across some tens of amorphous oxides of In or Sn with various other cations. At the same structures, 55 r²SCAN barriers differed in VASP by 0.04 eV (root mean square; 5% of their mean). Against the RPA at the same structures, 227 barriers differed by 14% of their mean in r²SCAN, 8% in HSE06, 7% in DD-PBE0 and 18% in HISS (root mean squares). On average r²SCAN's were 7% lower, and HISS's 7% higher. The following tests are of the same methods in amorphous In–Ga–Zn oxides, and not in this film. At 34 sites r²SCAN's search was repeated with twice the effort and another seed. Of their 50 lowest barriers, 37 stayed within 0.05 eV. The rest moved by a median of 24%, and three several-fold, mostly as the defect began in another form. At the full cutoff and with opposite finite differences, 12 hops' r²SCAN prefactors moved by 0.08 of a decade (root mean square; 20%), but the harmonic approximation itself wasn't tested. Converged again in cells eight times as large, in r²SCAN at the lower cutoff, 61 barriers moved by 0.10 eV (root mean square; 12% of their mean), and most where the defect rearranges the film widely. Nine more had saddles whose filled level lay over r²SCAN's conduction edge or within 0.3 eV of it, and at least four of those ionised. Even with their electrons kept at the defect, the nine fell by 25% on average (17% in HSE06 at those structures), and two by over 75%. ", "lab_check": "Nothing that this method gives for defects in this film has been checked against measurements. Against six measured amorphous oxides with Sn or Mg, HSE06's gaps were on average 31% too narrow, and HISS's and DD-PBE0's 12 and 15% off (root mean squares). What follows is of the same method in oxides of In, Ga and Zn alone. We found no measurement of single hops in a film, or of H⁻'s, so only H⁺'s long-range diffusion was tested. For H⁺ in crystalline In₂O₃, HSE06's diffusivity at 450 °C was 6 times the measured one, within our bar of 30 times, but its activation energy was 44% (0.21 eV) too high, which misses our bar of 25%. In amorphous InGaZnO₄, HSE06's diffusivity (a geometric mean of eight cells) was off from four measured ones by a factor of 12 (from the logarithms' root mean square), within the bar of 30, being about 12 times too low at 100 °C and 19 times too high at 400. Its activation energy was 54% (0.44 eV) over the slope through those four, which misses the bar of 25%, and the other methods' were 46 to 68% over. The search was widened after the first comparison, in which HSE06 had a factor of 14 and 61%. The four are from one study, by way of a later paper's figure, of films rich in H whose ratio we took to be 1:1:1, and don't lie on one line: deuterium's slope up to 200 °C is 0.89 eV, and H's from 300 °C is 1.29. In crystalline ZnO, where we set no bar as measured slopes disagree, HSE06's diffusivity at 300 °C was about 85 times two measured ones, which traps may lower. Models of films' anneals and transistors' drift that were built on like calculations have missed their tests against measurements.", "cell": {"atoms": "In22 Ga22 Mg22 O88", "side_Å": 12.33, "film's_density_g/cm³": 5.2}, "site": "cell 2, site 125, an O that was chosen at random, apart from its cell's others", "charges": [{"charge": "+1", "start": {"hydrogen_is": "a hydroxyl", "hydrogen": [{"nearest_O_Å": 0.983, "next_O_Å": 2.04, "between_those_O_Å": 2.99, "nearest_O's_metals": "Mg at 2.09 Å (5 O), In at 2.13 Å (5 O), In at 2.36 Å (5 O)", "Bader_charge_e": 0.6}]}, "search": "16 relaxations at neighbouring places, 41 NEBs and 50 saddles", "hops": [{"hop": "the proton moves to another O", "saddles_on_the_way": 1, "H_moves_Å": [0.95], "film's_change": {"furthest_move": "In by 0.17 Å"}, "saddle": {"its_unstable_mode_moves_most": "H", "hydrogen": [{"nearest_O_Å": 1.207, "next_O_Å": 1.3, "between_those_O_Å": 2.5, "nearest_O's_metals": "In at 2.18 Å (5 O), In at 2.24 Å (5 O), In at 2.36 Å (6 O)", "Bader_charge_e": 0.61}], "atoms_within_3.5_Å_of_the_moving_H_xyz": "H 0.00 0.00 0.00; O -0.15 -1.01 0.65; O 0.17 0.92 -0.91; In 0.77 -2.08 -1.10; O -1.93 1.23 1.27; In -1.34 2.31 -0.50; O -0.69 -1.41 -2.38; In -2.40 -0.84 1.34; Mg -0.62 0.50 -2.79; In 0.89 -1.08 2.56; O 1.19 0.97 2.60; O 2.53 -1.09 -1.27; In 2.30 0.91 -1.75; O 2.99 1.66 0.05; In -0.57 2.25 2.53; O -3.25 -0.99 -0.64", "imaginary_wavenumber_cm⁻¹": 1060}, "end": {"hydrogen_is": "a hydroxyl", "hydrogen": [{"nearest_O_Å": 0.991, "next_O_Å": 2.01, "between_those_O_Å": 2.94, "nearest_O's_metals": "In at 2.21 Å (5 O), In at 2.31 Å (5 O), In at 2.42 Å (6 O)", "Bader_charge_e": 0.61}]}, "end_over_the_start_eV": {"r²SCAN": 0.21, "HSE06": 0.19, "DD-PBE0": 0.18, "HISS": 0.17, "HSE06, relaxed": 0.19}, "barrier_eV": {"r²SCAN": 0.4, "HSE06": 0.43, "DD-PBE0": 0.45, "HISS": 0.5, "HSE06, relaxed": 0.43}, "barrier's_range_across_methods": {"eV": 0.1, "percent_of_their_mean": 23}, "zero-point_change_eV": -0.12, "rates": {"100 °C": {"prefactor_THz": 340.0, "log10_of_the_rate_per_second": {"r²SCAN": 9.1, "HSE06": 8.8, "DD-PBE0": 8.4, "HISS": 7.8, "HSE06, relaxed": 8.8}, "range_in_decades": 1.4, "H's_rate_over_D's": 4.1}, "250 °C": {"prefactor_THz": 100.0, "log10_of_the_rate_per_second": {"r²SCAN": 10.2, "HSE06": 9.9, "DD-PBE0": 9.7, "HISS": 9.2, "HSE06, relaxed": 9.9}, "range_in_decades": 1.0, "H's_rate_over_D's": 2.9}, "400 °C": {"prefactor_THz": 54.0, "log10_of_the_rate_per_second": {"r²SCAN": 10.7, "HSE06": 10.5, "DD-PBE0": 10.4, "HISS": 10.0, "HSE06, relaxed": 10.5}, "range_in_decades": 0.8, "H's_rate_over_D's": 2.3}}}, {"hop": "the proton moves to another O", "saddles_on_the_way": 2, "H_moves_Å": [2.7], "film's_change": {"furthest_move": "O by 1.02 Å", "move_over_0.5_Å": "2 O, 2 In, 1 Ga and 2 Mg", "bonds_broken": "1 In–O and 2 Mg–O", "bonds_made": "2 In–O and 1 Mg–O"}, "saddle": {"its_unstable_mode_moves_most": "H", "hydrogen": [{"nearest_O_Å": 1.158, "next_O_Å": 1.3, "between_those_O_Å": 2.41, "nearest_O's_metals": "Ga at 1.90 Å (4 O), Mg at 2.08 Å (6 O), In at 2.18 Å (5 O)", "Bader_charge_e": 0.61}], "atoms_within_3.5_Å_of_the_moving_H_xyz": "H 0.00 0.00 0.00; O 1.09 0.25 0.31; O -1.01 -0.16 -0.81; In 1.22 -0.13 -1.83; Ga 0.73 2.01 0.91; O 1.19 -2.15 -1.24; In -0.64 -2.65 -0.51; O -1.06 2.36 1.10; In -2.62 1.08 -0.30; O -0.13 -0.20 2.86; Mg 2.02 -0.23 2.11; O -1.61 -2.48 1.28; O 1.26 2.93 -0.56; Mg -1.84 -0.63 -2.65; O -0.03 0.02 -3.45; In -1.85 1.12 2.74", "imaginary_wavenumber_cm⁻¹": 785}, "end": {"hydrogen_is": "a hydroxyl", "hydrogen": [{"nearest_O_Å": 1.038, "next_O_Å": 1.49, "between_those_O_Å": 2.46, "nearest_O's_metals": "Ga at 1.95 Å (5 O), Mg at 1.98 Å (5 O), Mg at 2.34 Å (5 O), In at 2.36 Å (6 O)", "Bader_charge_e": 0.62}]}, "end_over_the_start_eV": {"r²SCAN": 0.65, "HSE06": 0.81, "DD-PBE0": 0.88, "HISS": 1.03, "HSE06, relaxed": 0.79}, "barrier_eV": {"r²SCAN": 1.01, "HSE06": 1.0, "DD-PBE0": 1.02, "HISS": 1.07, "HSE06, relaxed": 1.0}, "barrier's_range_across_methods": {"eV": 0.07, "percent_of_their_mean": 7}, "zero-point_change_eV": -0.1, "other_saddles_that_slow_it": [{"over_r²SCAN's_highest_eV": {"r²SCAN": -0.12, "HSE06": -0.06, "DD-PBE0": -0.06, "HISS": -0.05}, "imaginary_wavenumber_cm⁻¹": 127, "zero-point_change_eV": -0.02, "prefactor_THz": {"100 °C": 25.0, "250 °C": 24.0, "400 °C": 24.0}}], "rates": {"100 °C": {"prefactor_THz": 150.0, "log10_of_the_rate_per_second": {"r²SCAN": 0.4, "HSE06": 0.4, "DD-PBE0": 0.1, "HISS": -0.6, "HSE06, relaxed": 0.4}, "range_in_decades": 1.1, "H's_rate_over_D's": 3.2}, "250 °C": {"prefactor_THz": 56.0, "log10_of_the_rate_per_second": {"r²SCAN": 3.9, "HSE06": 3.9, "DD-PBE0": 3.7, "HISS": 3.2, "HSE06, relaxed": 3.9}, "range_in_decades": 0.7, "H's_rate_over_D's": 2.3}, "400 °C": {"prefactor_THz": 34.0, "log10_of_the_rate_per_second": {"r²SCAN": 5.9, "HSE06": 5.9, "DD-PBE0": 5.7, "HISS": 5.3, "HSE06, relaxed": 5.9}, "range_in_decades": 0.6, "H's_rate_over_D's": 2.0}}, "notes": ["In HISS there is little or no barrier back, so the end wouldn't last.", "Its rates, and H's over D's (in r²SCAN), count the other saddle given too, while the barrier and the prefactor beside them are those of r²SCAN's highest alone. A height over it is from single points at both saddles, as the search left them, with spin tested only at a narrow gap. Relaxed HSE06 takes HSE06's."]}], "notes": ["1 of the lowest hops didn't hold at the full cutoff."]}, {"charge": "−1", "start": {"hydrogen_is": "H on metal", "hydrogen": [{"nearest_O_Å": 2.245, "its_metals": "In at 1.83 Å (5 O), In at 2.02 Å (5 O)", "Bader_charge_e": -0.46}]}, "search": "22 relaxations at neighbouring places, 19 NEBs and 22 saddles", "ionising": "It can give electrons to the conduction band, as it becomes a hydroxyl. In r²SCAN the lowest such way found has its top 1.26 eV over the start. That is only an upper bound, and has no rate, since the band lies well over its true edge at this k-point.", "hops": [{"hop": "from H on metal to a hydroxyl", "saddles_on_the_way": 2, "H_moves_Å": [2.99], "film's_change": {"furthest_move": "O by 1.15 Å", "move_over_0.5_Å": "2 O", "bonds_broken": "2 In–O", "bonds_made": "1 Ga–O"}, "saddle": {"its_unstable_mode_moves_most": "H", "hydrogen": [{"nearest_O_Å": 1.436, "next_O_Å": 2.7, "between_those_O_Å": 3.46, "nearest_O's_metals": "In at 2.08 Å (6 O), Ga at 2.12 Å (5 O), In at 2.14 Å (5 O)", "its_metals": "In at 1.81 Å (3 O), In at 2.29 Å (5 O)", "Bader_charge_e": -0.02}], "atoms_within_3.5_Å_of_the_moving_H_xyz": "H 0.00 0.00 0.00; O -0.76 -0.36 1.17; In 0.87 0.55 -1.49; In 1.01 0.53 1.99; In -2.43 0.74 0.59; O 0.99 -2.23 -1.16; Ga 1.53 -2.47 0.58; O 1.56 -1.49 2.17; O -2.02 -1.93 -1.62; O -0.45 0.37 -3.19; O -1.66 2.78 0.39; Ga -1.44 -2.21 1.94; Ga -0.72 -3.07 -0.96; O 1.30 2.56 1.73; Ga -2.01 -0.45 -2.66; O -0.32 -3.26 0.91; O -3.05 0.68 -1.45; O 0.52 2.78 -2.02", "imaginary_wavenumber_cm⁻¹": 637}, "end": {"hydrogen_is": "a hydroxyl", "hydrogen": [{"nearest_O_Å": 0.97, "next_O_Å": 2.37, "between_those_O_Å": 3.14, "nearest_O's_metals": "In at 2.11 Å (5 O), In at 2.24 Å (5 O), Ga at 2.34 Å (5 O)", "Bader_charge_e": 0.55}], "trapped_electrons": {"of_the_highest_filled_level": "In with 3 O has 28% (and gains 0.87 e), In with 5 O has 10% (and gains 0.22 e)", "closest_of_those_metals": "In–In at 2.95 Å, against 3.47 in the perfect film"}}, "end_over_the_start_eV": {"r²SCAN": 0.28, "HSE06": 0.14, "DD-PBE0": 0.16, "HISS": 0.26, "HSE06, relaxed": 0.13}, "barrier_eV": {"r²SCAN": 0.98, "HSE06": 0.96, "DD-PBE0": 1.0, "HISS": 1.13, "HSE06, relaxed": 0.96}, "barrier's_range_across_methods": {"eV": 0.17, "percent_of_their_mean": 17}, "zero-point_change_eV": -0.06, "rates": {"100 °C": {"prefactor_THz": 59.0, "log10_of_the_rate_per_second": {"r²SCAN": 0.5, "HSE06": 0.8, "DD-PBE0": 0.2, "HISS": -1.5, "HSE06, relaxed": 0.8}, "range_in_decades": 2.3, "H's_rate_over_D's": 2.1}, "250 °C": {"prefactor_THz": 36.0, "log10_of_the_rate_per_second": {"r²SCAN": 4.1, "HSE06": 4.3, "DD-PBE0": 3.9, "HISS": 2.7, "HSE06, relaxed": 4.3}, "range_in_decades": 1.6, "H's_rate_over_D's": 1.6}, "400 °C": {"prefactor_THz": 28.0, "log10_of_the_rate_per_second": {"r²SCAN": 6.1, "HSE06": 6.3, "DD-PBE0": 5.9, "HISS": 5.0, "HSE06, relaxed": 6.3}, "range_in_decades": 1.3, "H's_rate_over_D's": 1.5}}}, {"hop": "H moves among the metals", "saddles_on_the_way": 1, "H_moves_Å": [3.74], "film's_change": {"furthest_move": "O by 3.05 Å", "move_over_0.5_Å": "2 O and 1 Mg", "bonds_broken": "2 In–O and 2 Mg–O", "bonds_made": "1 In–O and 2 Mg–O"}, "saddle": {"its_unstable_mode_moves_most": "H", "hydrogen": [{"nearest_O_Å": 2.346, "its_metals": "In at 1.89 Å (4 O), In at 2.16 Å (5 O)", "Bader_charge_e": -0.48}], "atoms_within_3.5_Å_of_the_moving_H_xyz": "H 0.00 0.00 0.00; In 0.57 -1.80 -0.17; In -1.18 1.80 -0.15; O 0.51 1.80 -1.42; Mg -0.45 0.16 -2.55; O -0.43 -1.96 1.68; O -1.92 0.84 1.65; O -0.62 -1.74 -1.92; In 2.36 0.68 -1.54; O 2.41 -1.36 -0.97; O -2.33 0.86 -1.87; O 1.16 0.54 2.96; O 3.02 1.21 0.43; In -2.43 -1.29 1.81; O 0.31 3.06 1.39; O -3.20 -1.37 -0.21", "imaginary_wavenumber_cm⁻¹": 50}, "end": {"hydrogen_is": "H on metal", "hydrogen": [{"nearest_O_Å": 2.658, "its_metals": "In at 1.77 Å (4 O), Mg at 2.16 Å (4 O)", "Bader_charge_e": -0.48}]}, "end_over_the_start_eV": {"r²SCAN": -0.14, "HSE06": -0.16, "DD-PBE0": -0.18, "HISS": -0.25, "HSE06, relaxed": -0.17}, "barrier_eV": {"r²SCAN": 1.04, "HSE06": 1.05, "DD-PBE0": 1.07, "HISS": 1.09, "HSE06, relaxed": 1.05}, "barrier's_range_across_methods": {"eV": 0.05, "percent_of_their_mean": 4}, "zero-point_change_eV": -0.05, "rates": {"100 °C": {"prefactor_THz": 27.0, "log10_of_the_rate_per_second": {"r²SCAN": -0.6, "HSE06": -0.7, "DD-PBE0": -1.0, "HISS": -1.3, "HSE06, relaxed": -0.7}, "range_in_decades": 0.6, "H's_rate_over_D's": 1.3}, "250 °C": {"prefactor_THz": 22.0, "log10_of_the_rate_per_second": {"r²SCAN": 3.3, "HSE06": 3.2, "DD-PBE0": 3.1, "HISS": 2.9, "HSE06, relaxed": 3.2}, "range_in_decades": 0.4, "H's_rate_over_D's": 1.2}, "400 °C": {"prefactor_THz": 19.0, "log10_of_the_rate_per_second": {"r²SCAN": 5.5, "HSE06": 5.4, "DD-PBE0": 5.3, "HISS": 5.1, "HSE06, relaxed": 5.4}, "range_in_decades": 0.3, "H's_rate_over_D's": 1.1}}}]}], "note_on_the_runs": "A run of rough relaxations has up to four, with the time of all and the steps of the longest.", "run_times": ["rough r²SCAN relaxations of a search, in our DFT code, 10 runs (155 atoms): 251 to 1,302 s each on 4 vCPUs (AMD EPYC, Intel Xeon).", "rough r²SCAN bands, with their saddles and descents, in our DFT code, 60 runs (155 atoms): 199 to 6,849 s each on 4 vCPUs (AMD EPYC, Intel Xeon).", "r²SCAN saddle search and single point, in our DFT code, 5 runs (155 atoms): 158 to 535 s each on 8 vCPUs (AMD EPYC, Intel Xeon).", "single points in HSE06, DD-PBE0, HISS, with the search for lower states, in our DFT code, 9 runs (155 atoms): 37 to 66 s each on one H100.", "HSE06 saddle search and single point, in our DFT code, 4 runs (155 atoms): 26 to 39 s each on one H100.", "r²SCAN relaxation and single point, in our DFT code, 5 runs (155 atoms): 130 to 254 s each on 8 vCPUs (AMD EPYC, Intel Xeon).", "HSE06 relaxation and single point, in our DFT code, 5 runs (155 atoms): 23 to 38 s each on one H100.", "the whole cell's rough r²SCAN force constants, by finite differences, in our DFT code, 8 runs (155 atoms): 165 to 244 s each on one H100.", "single points in r²SCAN, HSE06, DD-PBE0, HISS, with the search for lower states, in our DFT code, 2 runs (155 atoms): 43 s each on one H100."]}